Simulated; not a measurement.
{"fragment": "Nb(cyclo[CCHCHCHCH])", "formula": "NbC5H4", "face": "NbSi₂(10-12)", "about": "Part of a network of reactions for the thermal atomic layer deposition of NbSi2 on itself. The slab was cut from the crystal at rev-vdW-DF2's lattice (a = 4.810, c = 6.607 Å), and is 7.6 Å thick, with its lowest 52% of atoms held and Si outermost. In rev-vdW-DF2 it had the lowest surface energy, by only 1 to 3%, of 24 endings of 6 low-index faces that aren't polar, each in its smallest cell, at chemical potentials midway between those of the film's equilibria with its two neighbouring solids. In rev-vdW-DF2's tests of this slab with Cl, CO and an adatom, a finer k-mesh than the energies' moved an energy of adsorption by up to 0.006 eV (0.5%), a wider cell (where the site was the same) by 0.01 eV (1.0%), and more held layers by 0.03 eV (2.5%), where the percentages are of those energies' mean size.", "method": "Plane-wave PAW DFT. rev-vdW-DF2 made the structures and vibrations, from starts that learned potentials proposed, and r²SCAN+rVV10, optB88-vdW and RPBE are single points on those structures. optB88-vdW is close kin to rev-vdW-DF2, so their agreement shows little, and RPBE has no dispersion, so it binds large fragments too weakly. A star marks what is adsorbed. Each fragment is alone in its cell on a clean face, where a film that grows is crowded and rough. Energies are electronic, with no zero-point energy unless they say so. The slab is Nb27Si60, with its lowest 45 atoms held, in a cell of 1.53 nm² by 25 Å, with a dipole correction. Its k-mesh is 2×2 shifted for structures and 3×3 shifted for energies, which are extrapolated from a Gaussian smearing of 0.2 eV. Each energy had a search for lower electronic states. rev-vdW-DF2's also tested for a magnet, and the other methods have spin only where it found one. Free molecules and solids were relaxed in rev-vdW-DF2 too, in cells and meshes of their own, and each method has one cutoff for them and the slab. Atoms count as bonded within 1.22 times the sum of their covalent radii plus 0.1 Å, and hollows of different stacking aren't told apart. Wavenumbers are with the slab held still, so by the reduced mass the stretch of a bond to one of its atoms is too low, by up to about half where that atom is much the lighter.", "search": "The learned potential PET-MAD relaxed 112 starts, which were made by docking it at random sites. It then tried 96 changes to the lowest. Another learned potential relaxed 144 more starts. DFT relaxed 5 of the proposed structures.", "known_errors": ["Against 9 binding energies of H, O and small molecules on Ru, Rh and Ir, derived from measurements, the mean absolute error was 0.33 eV (29% of the mean size) in rev-vdW-DF2, 0.49 (43%) in r²SCAN+rVV10, 0.33 (29%) in optB88-vdW and 0.29 (25%) in RPBE. In rev-vdW-DF2, all of them were too strong. RPBE's error is mostly that of NH₃ and two alkanes, which it binds too weakly or not at all. In rev-vdW-DF2, 7 differences between them of over 0.2 eV (0.61 on average) were 25% off, and 100% had the right sign. So rev-vdW-DF2 missed our pass mark (0.2 eV and 25%, with differences under 50% off and 85% right in sign). Trends between faces are barely tested. No measured case had a halogen, a precursor or a large ligand, or was on Mo or a compound.", "In all 26 whole reactions that were checked against tabulated enthalpies (of metal halides, carbonyls and RuO₄), all four methods put the way from the gaseous precursor to the film too far uphill, by a mean 1.6 to 1.9 eV a molecule (47% to 57% of the mean size). Their spread doesn't show this error, and how it's shared among the steps is unknown.", "A random 75 early fragments were searched again, about three times as hard and from another seed. In rev-vdW-DF2 that found a state over 0.1 eV lower (3% of a mean formation energy) in 6 of them, by at most 0.8 eV. The larger ones among them had had about 50 to 65 starts on PET-MAD, where later ones have 112."], "first_starts_that_became_something_else_on_PET-MAD": {"NbH(cyclo[CCCHCHCH])*": 2}, "formation_energy_eV": {"reaction": "Nb(solid) + 5 CH4(g) → Nb(cyclo[CCHCHCHCH])* + 8 H2(g)", "rev-vdW-DF2": 3.88, "r²SCAN+rVV10": 4.38, "optB88-vdW": 3.94, "RPBE": 5.05, "range": "1.17 eV, 27% of their mean size (0.50 eV without RPBE)", "signs": "agree"}, "in_rev-vdW-DF2": {"bonded": "Nb to 2 Nb and 5 Si; C to 1 Si", "bonds_to_the_slab_Å": {"Nb1–Si(s)": [2.56, 2.59, 2.65, 2.71, 3.0], "Nb1–Nb(s)": [3.17, 3.24], "C2–Si(s)": [1.89]}, "own_bonds_Å": {"Nb1–C2": 2.36, "Nb1–C3": 2.39, "C2–C3": 1.45, "Nb1–C5": 2.43, "C3–C5": 1.42, "Nb1–C7": 2.44, "C5–C7": 1.43, "Nb1–C9": 2.41, "C2–C9": 1.44, "C7–C9": 1.42}, "bader_charge_e": -0.09, "bader_charges_e": {"Nb1": 1.02, "C2": -0.78, "C3": -0.15, "C5": -0.14, "C7": -0.14, "C9": -0.14}, "work_function_eV": {"clean": 4.98, "with_it": 4.44}, "d_band_centre_of_the_bonded_atoms_when_clean_eV": 0.64, "largest_move_of_a_slab_atom_Å": 0.25, "poses_and_their_eV_above_it_on_the_structures_mesh": [["Nb to 2 Nb and 5 Si; C to 1 Si", 0.0], ["Nb to 2 Nb and 5 Si; C to 1 Si", 0.16], ["Nb to 3 Nb and 3 Si; C to 1 Nb and 1 Si; C to 1 Nb (×2)", 0.62]], "structure_Å": "Nb1 0.00 0.00 0.96; C2 -0.49 -2.13 1.86; C3 -1.39 -1.19 2.50; H4 -2.47 -1.19 2.40; C5 -0.62 -0.29 3.29; H6 -1.01 0.53 3.88; C7 0.75 -0.67 3.18; H8 1.59 -0.18 3.68; C9 0.84 -1.80 2.33; H10 1.75 -2.33 2.06; Si(s) -0.25 0.08 -1.62; Nb(s) -2.62 -0.88 -0.73; Nb(s) 0.54 2.63 -0.74; Si(s) 1.57 -1.48 -0.68; Si(s) -0.90 -2.73 0.11; Si(s) 2.32 0.85 0.00; Si(s) -1.86 1.54 0.09"}, "run_times": ["a search for a fragment's poses with the learned potential PET-MAD (97 atoms): 1,072 s on 16 vCPUs (Intel Xeon).", "relaxations with a learned potential, and not DFT (97 atoms): 41 s on one shared H100.", "rev-vdW-DF2 relaxation of a slab, 6 runs (87 to 97 atoms): 33 to 688 s each on 16 vCPUs (AMD EPYC, Intel Xeon).", "rev-vdW-DF2 single point on a slab, with a search for lower electronic states, 3 runs (87 to 97 atoms): 16 to 208 s each on 16 vCPUs (AMD EPYC).", "r²SCAN+rVV10 single point on a slab, with a search for lower electronic states, 2 runs (87 to 97 atoms): 89 to 161 s each on 16 vCPUs (AMD EPYC).", "optB88-vdW single point on a slab, with a search for lower electronic states, 2 runs (87 to 97 atoms): 48 to 56 s each on 16 vCPUs (AMD EPYC).", "RPBE single point on a slab, with a search for lower electronic states, 2 runs (87 to 97 atoms): 24 to 36 s each on 16 vCPUs (AMD EPYC).", "rev-vdW-DF2 force constants of an adsorbate by finite differences in the DFT code, 2 runs (97 atoms): 416 to 638 s each on 16 vCPUs (AMD EPYC)."]}